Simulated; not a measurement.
{"formula": "BaMg2PtZn", "space_group": "I4mm", "property": "optical response and colour of a metal", "method": {"name": "r²SCAN", "program": "dft", "known_error": "In our tests on 21 metals, its reflectance near 633 nm missed the measured one by 4 percentage points in the median, but by 19 to 28 in copper, TiN and AuAl₂, and in an earlier test by 38 in VN."}, "notes": ["The spectrum is that of independent particles, without local fields or spin–orbit coupling. The free electrons' damping isn't calculated, but taken as 0.1 eV. The transitions between bands are smeared by 0.1 eV, and their lifetimes, which would smooth peaks and dips, are left out.", "A reflectance is a flat surface's at normal incidence, and the colour is that of its mirror reflection in daylight. They and ε are means over polarisations. The film is free-standing and has that mean ε, and the sunlight is AM1.5G. The sphere is far smaller than the wavelength, and a value for a range is a mean over photon energy.", "The lowest plasmon is taken as the first energy at which ε₁ rises through zero with an ε₂ under 2, or under 5 if that zero is sharp. The strongest peak of energy loss can lie far higher."], "structure": {"cell": {"a": 4.482, "c": 12.08}, "sites": [["Ba", "2a", 0, 0, 0], ["Mg", "4b", 0, 0.5, 0.239], ["Pt", "2a", 0, 0, 0.6106], ["Zn", "2a", 0, 0, 0.3935]], "relaxed_in": "r²SCAN", "starting_structure": "a calculated one from the Open Quantum Materials Database"}, "values": {"unscreened_plasma_energy_of_free_electrons_eV": 4.47, "least_unscreened_plasma_energy_over_polarisations_eV": 4.38, "polarisation_of_plasmon_and_onset": "none, as they are those of the mean ε", "lowest_plasmon_eV": 7.48, "interband_onset_eV": null, "reflectance_percent": {"450 nm": 53, "550 nm": 65, "633 nm": 68, "650 nm": 69}, "permittivity_at_633_nm": {"ε1": -11, "ε2": 10}, "interband_ε2": {"0.5 eV": 103, "0.75 eV": 72, "1 eV": 38, "1.25 eV": 23, "1.5 eV": 19, "2 eV": 9.8, "3 eV": 7.2, "5 eV": 2.8}, "plasmonic_quality_−ε1/ε2_at_633_nm": 1.0, "colour_CIELAB": {"L*": 84, "a*": 0, "b*": 9, "C*": 9}, "sunlight_absorbed_by_an_opaque_piece_percent": 30, "daylight_through_a_10_nm_film_percent": 38, "width_of_hyperbolic_range_eV": 0.0, "absorption_of_a_small_sphere_in_water_um2_per_um3": {"400 to 700 nm": 28, "700 to 1350 nm": 4.4}, "mean_interband_ε2_from_800_to_2500_nm": 47}, "ground_state": {"method": "r²SCAN", "program": "dft", "energy_above_hull_meV_per_atom": 53, "magnetic_order": "none"}, "notes_on_the_results": {"notes": ["The free electrons' plasma energy is 4.47 eV (4.5 across c and 4.4 along c). With the transitions between bands, the lowest plasmon lies at 7.48 eV, where the mean ε₁ rises through zero and ε₂, with the free electrons' part, is 1.8. By axis, the lowest plasmons are: 7.45 eV across c and none under 8 eV along c.", "Up to 8 eV, the mean ε₂ of the transitions between bands has local peaks of 103 at 0.5 eV and 3.9 at 5.4 eV. It is already over 1 at 0.3 eV, the lowest energy that is looked at, so no onset is given. A clear window, in which it stays under 1 just above the plasmon, is looked for only where the plasmon lies under 5 eV.", "At 633 nm, by axis, ε is −7.2 + 12i across c and −17 + 7.3i along c. Depending on the polarisation, it reflects 61% across c and 84% along c, a contrast of 24 points by the unrounded values.", "Between 0.5 and 5 eV, a small sphere of it in water absorbs with its most prominent peak at 4.32 eV, where its cross-section for each volume is 130 μm² per μm³ and ε is −3.4 + 2.7i for the polarisation that absorbs most. The sphere's plasmon needs ε₁ near −3.5 and a small ε₂.", "From 7.45 eV to 7.65 eV, ε₁ is negative for one polarisation and positive for another. But to count as hyperbolic it has to be larger in size than ε₂ in both, and no such range is 0.05 eV wide. Within that stretch it comes nearest at 7.51 eV, where ε is 0.05 + 1.9i across c and −0.04 + 1.6i along c."]}, "run_times": {"this_property": ["r²SCAN single point with independent-particle optics (5 atoms, 512 k-points, 77 bands, k·p interpolation between the k-points): 59 s on 4 vCPUs (AMD EPYC)."]}}